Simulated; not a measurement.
{"formula": "Ca2PdPt3Sb4", "space_group": "P-4m2", "property": "Mössbauer parameters", "of": {"nucleus": "121Sb"}, "method": {"name": "r²SCAN", "program": "dft", "known_error": "In our tests its isomer shifts missed 16 measured ones by 0.5 mm/s on average, and its quadrupole couplings missed 83 measured ones of various elements, three of them Sb's, by 10% in the median."}, "notes": ["The parameters are for atoms at rest. Velocities are for the γ ray of 37.13 keV. The coupling is eQVzz, for the ground level's tabulated quadrupole moment Q of −543 mb (Stone, IAEA, INDC(NDS)-0833, 2021). A site's number counts its element's sites in the structure's order.", "The isomer shift is against InSb, from the density at the nucleus by a straight line that is fitted to the measured shifts of 16 sites. In our tests that line put InSb itself at +0.47 mm/s, and not at zero. How well it ranks similar crystals hasn't been tested.", "Spin–orbit coupling is left out, which can move the gradients at and beside Pt and Sb. In our tests it moved some heavy elements' by next to nothing, and Bi's in Bi₂Se₃ by over half."], "caution": "Some of these results are doubtful; see the notes after them.", "values": {"sites": {"Sb1": {"isomer_shift_mm_per_s": -0.75, "quadrupole_coupling_mm_per_s": 5.37, "Vzz_1e21_V_per_m2": -12.2, "asymmetry": 0, "Vzz_axis": "along c"}, "Sb2": {"isomer_shift_mm_per_s": -0.68, "quadrupole_coupling_mm_per_s": 5.24, "Vzz_1e21_V_per_m2": -11.9, "asymmetry": 0, "Vzz_axis": "along c"}, "Sb3": {"isomer_shift_mm_per_s": 1.84, "quadrupole_coupling_mm_per_s": 0.96, "Vzz_1e21_V_per_m2": -2.19, "asymmetry": 0.67, "Vzz_axis": "at right angles to c"}}, "mean_isomer_shift_mm_per_s": 0.56}, "structure": {"cell": {"a": 4.597, "c": 10.727}, "sites": [["Ca", "2g", 0, 0.5, 0.2317], ["Pd", "1a", 0, 0, 0], ["Pt", "1b", 0.5, 0.5, 0], ["Pt", "2g", 0, 0.5, 0.6291], ["Sb", "1c", 0.5, 0.5, 0.5], ["Sb", "1d", 0, 0, 0.5], ["Sb", "2g", 0, 0.5, 0.8705]], "relaxed_in": "r²SCAN", "starting_structure": "a calculated one from the Alexandria database"}, "ground_state": {"method": "r²SCAN", "program": "dft", "energy_above_hull_meV_per_atom": 72, "magnetic_order": "none"}, "notes_on_the_results": {"notes": ["At Sb3, a coarser mesh of k-points changes the quadrupole coupling by 0.06 mm/s.", "By Löwdin's projections, Sb1's valence shell holds 1.71 s and 3.38 p electrons, of which the p orbital along the axis of Vzz holds 1.27 electrons, and the two across it 1.05 each on average; Sb2's valence shell holds 1.70 s and 3.38 p electrons, of which the p orbital along the axis of Vzz holds 1.27 electrons, and the two across it 1.06 each on average; Sb3's valence shell holds 1.57 s and 3.64 p electrons, of which the p orbital along the axis of Vzz holds 1.25 electrons, and the two across it 1.20 each on average. These counts move charge from anions to cations, so they compare only between sites with like neighbours, and to about 0.03 electron. In our tests such counts followed large changes of a gradient, but not always those of about 10%. In a few test crystals an s electron was worth about −19 mm/s of shift, and a p electron +1."]}, "run_times": {"this_property": ["r²SCAN single point with electric field gradients (10 atoms, 1,690 k-points): 30 s on 16 vCPUs (AMD EPYC).", "r²SCAN single point with electric field gradients (10 atoms, 784 k-points): 58 s on 4 vCPUs (AMD EPYC).", "r²SCAN single point (10 atoms, 384 k-points): 48 s on 4 vCPUs (AMD EPYC).", "Together these used 15 vCPU-minutes."]}}